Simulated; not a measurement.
{"formula": "ZnSe", "space_group": "P6_3mc", "property": "band gap's change with temperature", "method": {"name": "the non-adiabatic theory of Allen, Heine and Cardona, with r²SCAN's electrons and harmonic phonons from displaced atoms in a supercell, and a learned potential's thermal expansion", "program": "VASP 6.6.1, with our DFT code for the Born charges, the electronic permittivity and the expansion's effect on the gap; UPET 0.3.1 for the learned potentials; phonopy 4.13.0 to test the phonons; and our own scripts for the force constants, the longest polar waves, Fröhlich's estimate and the expansion", "known_error": "In our tests on tetrahedral group IV, III–V and II–VI semiconductors, 12 slopes near 300 K were typically 12% off measurement, mostly too gentle, and 15 zero-point shifts 40% off (most against the values in Miglio et al., arXiv:2011.12765), mostly too large in size, but other crystals may err far more: in LiH the method missed nearly all of the gap's measured fall from 0 to 300 K."}, "notes": ["Each shift, and each change of the cell, is from the static crystal, whose atoms are at rest. A band edge's shift is positive upward in energy. The edges' wave vectors are the ground state's, and a real or warm crystal may order its valleys otherwise. Excitons, spin–orbit coupling and the phonons' anharmonicity are left out.", "The thermal expansion is by the quasi-harmonic approximation to first order, in the learned potential PET-OMAD, on a structure that the potential relaxed and DFT didn't. Its strains are put on the cell that is given, and DFT gives their effect on the gap.", "Such potentials' expansions are typically 10 to 20% off measurement, and sometimes far more, and they often err on which axis expands more.", "The phonons were calculated in one supercell, of 72 atoms and with one wave vector for its electrons, and interpolated to a mesh of 28×28×18, with a correction for longer polar waves.", "The interpolation has the atoms' dipoles but not their quadrupoles, which overstates the piezoelectric coupling to sound, and can steepen the gap's fall by a few hundredths of a meV/K.", "Fröhlich's binding, αħω, is what the field of the polar phonons alone would give a carrier at its band edge, and is only for comparison. Its mass is the square of the mean of √m over directions and over the edge's bands, a polar phonon's energy from the edge.", "The gap at 300 K is the ground state's gap plus the shift, so it has that gap's error.", "The remaining notes are on the crystal's structure and ground state.", "The gap in r²SCAN is typically 20 to 30% too narrow, by our tests."], "values": {"slope_at_300_K_meV_per_K": -0.48, "zero_point_shift_meV": -79, "shift_at_300_K_meV": -182, "change_from_0_to_300_K_meV": -103, "band_gap_at_300_K_in_r²SCAN_eV": 1.74, "by_vibrations_at_a_fixed_lattice": {"slope_at_300_K_meV_per_K": -0.36, "zero_point_shift_meV": -59, "shift_at_300_K_meV": -139}, "by_thermal_expansion": {"slope_at_300_K_meV_per_K": -0.12, "zero_point_shift_meV": -20, "shift_at_300_K_meV": -43}, "valence_edge_at_a_fixed_lattice": {"at": "Γ", "slope_at_300_K_meV_per_K": 0.17, "zero_point_shift_meV": 34, "shift_at_300_K_meV": 71}, "conduction_edge_at_a_fixed_lattice": {"at": "Γ", "slope_at_300_K_meV_per_K": -0.19, "zero_point_shift_meV": -24, "shift_at_300_K_meV": -68}, "frohlich_coupling": {"hole": 0.9, "electron": 0.38}, "frohlich_binding_meV": {"hole": 28, "electron": 12}, "frohlich_mass_m_e": {"hole": 0.72, "electron": 0.13}, "mean_electronic_permittivity": 6.3, "mean_static_permittivity": 9.2, "mean_polar_phonon_meV": 31, "mean_phonon_meV": 19, "rms_displacement_along_one_axis_pm": {"Zn": {"0 K": 4.8, "300 K": 11.2}, "Se": {"0 K": 4.2, "300 K": 9.7}}, "volume_change_in_a_learned_potential_percent": {"0 K": 0.46, "300 K": 0.98}, "axes_change_at_300_K_in_a_learned_potential_percent": {"a": 0.32, "c": 0.33}}, "measured": ["The measured band gap is 2.87 eV, at 15 K, by transmission spectroscopy, on a single crystal, taken here to be of the form with space group P6_3mc (Liang et al., 1967).", "A measured gap includes the effects of vibrations and of spin–orbit coupling, which usually narrow it, and an optical one is lower again by the exciton's binding. Where the gap is indirect, a value that isn't said to be direct or indirect may be the lowest direct gap.", "Measured: band gap 2.8 eV (wurtzite, 0 K, direct).", "Measured: band gap 2.8 eV (wurtzite).", "Measured: band gap 2.83 eV (wurtzite).", "Measured on ZnSe (phase not stated): electronic permittivity 5.9 (optical dielectric constant).", "Measured on ZnSe (F-43m): electronic permittivity 6.2.", "Measured on ZnSe (F-43m): static permittivity 8.7.", "Measured on ZnSe (F-43m): static permittivity 9.2 (300 K).", "Measured on ZnSe (phase not stated): static permittivity 9.1 (single crystal, low frequency, cubic)."], "structure": {"cell": {"a": 4, "c": 6.57}, "sites": [["Zn", "2b", "1/3", "2/3", 0], ["Se", "2b", "1/3", "2/3", 0.374]], "relaxed_in": "r²SCAN", "starting_structure": "a measured one from the Crystallography Open Database"}, "ground_state": {"method": "r²SCAN", "program": "our DFT code", "energy_above_hull_meV_per_atom": 0, "band_gap_eV": 1.92, "magnetic_order": "none"}, "notes_on_the_results": {"notes": ["A second learned potential, PET-MAD, gives its own expansion, likewise of a structure that it relaxed, which moves the gap by −17 meV at 0 K and −35 meV at 300 K, with a slope of −0.097 meV/K.", "Halving that mesh moves the shifts at 0 and 300 K by 9 and 4 meV, and the slope by 0.03 meV/K.", "In VASP's runs for the vibrations, the gap between the wave vectors of the ground state's edges is 1.92 eV before any shift."]}, "run_times": {"this_property": ["Our DFT code, r²SCAN single point, 8 runs (4 atoms): from 5 s (196 k-points) to 9 s (486 k-points) on 4 vCPUs (AMD EPYC), summing to 57 s.", "Our DFT code, r²SCAN DFPT permittivity and Born charges with their ground state (4 atoms, 196 k-points, further k-points of its own for the field's response): 24 s on 4 vCPUs (AMD EPYC).", "The learned potential PET-OMAD, relaxation, and quasi-harmonic phonons in supercells (4-atom unit cell): 35 s on 4 vCPUs (AMD EPYC).", "Our DFT code, r²SCAN single point with band energies, 7 runs (4 atoms, 144 k-points, bands at 48 k-points): 6 to 9 s each on 4 vCPUs (AMD EPYC), summing to 52 s.", "The learned potential PET-MAD, relaxation, and quasi-harmonic phonons in supercells (4-atom unit cell): 86 s on 4 vCPUs (AMD EPYC)."]}}